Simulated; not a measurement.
{"formula": "Sr4SbAsO", "space_group": "I4mm", "property": "point defect", "of": {"defect": "Sr vacancy", "site": ["Sr", "4b", 0, 0.5, 0.1608]}, "method": {"name": "r²SCAN+rVV10 supercell at one k-point, searched from several starting structures in PBEsol, corrected for its size, and set against HSE06's band edges", "program": "VASP 6.6.1, with our DFT code for the band edges and the permittivity, and pydefect 0.10.1 for the correction", "known_error": "This sort of defect wasn't checked systematically, but donors' levels deeper than 0.1 eV were 0.4 eV from measured ones on average, and anion vacancies' 0.6 eV, and localised holes were up to 0.8 eV too deep; formation energies were 0.5 eV off for Schottky and Frenkel pairs, nearly all in halides, and a like calculation of neutral oxygen vacancies was 0.8 eV off."}, "notes": ["Charges from +4 to −2 were calculated, in a supercell of 56 atoms whose images lie 9.7 Å apart. There, at one mean-value k-point, away from Γ, VASP relaxed 32 defect structures with PBEsol, and then, with r²SCAN+rVV10, the best at each charge that the defect held. A relaxation stops, often at its first step in the second functional, once it is predicted to gain under 4 meV more in the first or 8 meV in the second, and that gain is counted. One that runs out of steps may have up to 50 meV left. The size correction (after Kumagai and Oba) uses a static permittivity of 14 to 21 by axis. Of three sites it is on the one that is lowest at a charge of −2, by 0.12 and 0.53 eV in PBEsol. Its other charges were started only there, and on another site its levels may differ.", "At a charge of 0 or above, the vacancy's holes can bond the anions around it in many ways. So further starting structures brought those anions together, or moved one towards the empty site. The most promising new structures, if any, were also relaxed in r²SCAN+rVV10, and count where it finds them clearly lower. A still lower one isn't ruled out.", "The remaining notes are on the crystal's structure and ground state.", "The gap in r²SCAN+rVV10 is typically 20 to 30% too narrow, by our tests.", "With spin–orbit coupling a gap in r²SCAN+rVV10 is usually too narrow, so it needn't be nearer the real one than the gap without."], "caution": "Some of these results are doubtful; see the notes after them.", "structure": {"cell": {"a": 4.871, "c": 17.063}, "sites": [["Sr", "2a", 0, 0, 0], ["Sr", "2a", 0, 0, 0.3498], ["Sr", "4b", 0, 0.5, 0.1608], ["Sb", "2a", 0, 0, 0.8039], ["As", "2a", 0, 0, 0.5317], ["O", "2a", 0, 0, 0.1465]], "relaxed_in": "r²SCAN+rVV10", "starting_structure": "a calculated one, made by putting other elements into a structure from the Materials Project or the Crystallography Open Database and relaxing it with the learned potential PET-OMat"}, "values": {"host_band_gap_eV": 1.74, "stable_charges": [0, -1, -2], "further_charges_may_be_stable": true, "transition_levels": [{"charges": "0/-1", "above_valence_band_eV": null, "below_conduction_band_eV": null}, {"charges": "-1/-2", "above_valence_band_eV": 0.39, "below_conduction_band_eV": 1.35, "kind": "hole localised at the defect"}], "formation_energy_with_fermi_level_at_valence_band_top_eV": {"0": null, "-1": 2.32, "-2": 2.71}, "formation_energy_with_fermi_level_in_mid_gap_eV": 0.97, "growth_for_these_energies": {"favours_the_defect": "most", "chemical_potentials_from_elements_at_0_K_eV": {"Sr": -1.92}, "in_equilibrium_with": ["solid Sr₄Sb₂O from the Materials Project", "solid SrAs from the Materials Project", "solid SrO from the Materials Project"]}, "opposite_growth": {"chemical_potentials_from_elements_at_0_K_eV": {"Sr": 0.0}, "in_equilibrium_with": ["elemental Sr"], "adds_to_formation_energy_eV": 1.92}, "unpaired_electrons": {"-1": 1, "-2": 0}, "capture_of_a_carrier": {"charge_before": -1, "captures": "electron", "zero_phonon_line_eV": 1.35, "relaxation_energy_eV": 0.33, "mean_phonon_energy_meV": 23, "huang_rhys_factor": 14.1, "classical_barrier_to_nonradiative_capture_eV": 0.8, "emission_peak_if_radiative_eV": 1.02, "emission_width_at_300_K_eV": 0.32}}, "ground_state": {"method": "r²SCAN+rVV10", "program": "our DFT code", "energy_above_hull_meV_per_atom": 0, "magnetic_order": "none"}, "notes_on_the_results": {"notes": ["Aligned by the mean electrostatic potential, HSE06's valence-band top lies 0.21 eV below r²SCAN+rVV10's, and its conduction-band bottom 0.09 eV above r²SCAN+rVV10's, whose gap is 1.44 eV with the supercell's settings. These values leave out spin–orbit coupling, which narrows the ground state's gap by 0.13 eV. Unless it is said below, a deep level stays put while those edges move, so its depth changes by that edge's shift.", "The level (0/−1) isn't given: a further hole may well be held like the one before it, but this method can't show how deeply. At the level (−1/−2) the hole is localised on a pair of Sb that were 4.77 Å apart. Its energy is taken from the orbital that it empties, in the distorted cell with that orbital filled, since r²SCAN would spread it out, and moves with the valence-band top from r²SCAN to HSE06. It isn't known whether the defect can turn positive.", "At a charge of −2, its 2 nearest O (at first 2.45 Å away) move about 0.05 Å outwards. At a charge of −1 the defect has the localised hole. It is shared by two Sb, which close from 4.77 to 4.61 Å and hold 36% of its orbital each.", "At a charge of −1 the defect can capture an electron from the conduction-band bottom, which frees 1.35 eV. The atoms then move, by 2.9 amu^½ Å in mass-weighted distance, and give 0.33 eV to phonons, so the emission peaks at 1.02 eV. Of that relaxation, 0.12 eV is the correction for the cell's size, mostly for the ions' polarisation beyond it. The motion and its forces are only those within the cell. By the forces that set off that motion, the phonons' mean energy is 23 meV, and so the Huang–Rhys factor is 14. That makes the band 0.21 eV wide at half its height in the cold, and 0.32 eV at 300 K. The two states' parabolas cross 0.80 eV up, which is the classical barrier to capture without light. Any error in HSE06's gap passes into these energies. Stiff modes rule the phonons' mean energy, so the Huang–Rhys factor is a lower bound. In our tests in GaN, this method's emission peaks were 0.15 to 0.9 eV too low.", "These further numbers aren't settled. A state at a charge of 0 isn't counted, since this method can't put a further, loosely held hole on the same footing as the trapped first one. If it is counted, then by r²SCAN+rVV10's own states, at +4, +3, +2, +1, 0, −1 and −2, without the trapped one, (0/−1) lies 0.15 eV inside the valence band. A carrier in a wide orbital is counted from its band edge there, and moves with it from r²SCAN to HSE06. The energy of so spread a hole depends on the cell. At its one k-point, the perfect crystal's highest filled level lies 0.24 eV below the valence-band top.", "These numbers aren't settled, and are only for information. With the Fermi level at the valence-band top, the formation energy came out at 2.30 eV or less at a charge of 0. A bound isn't a run's energy, but that of the next charge with a weakly bound carrier added.", "With the Fermi level at the valence-band top, the formation energy is 3.73 eV at a charge of +1. By these runs that charge is never stable, and in a larger cell the defect may not keep it.", "O₂ is taken as no richer than at 1000 K and 1 bar, and all else is at 0 K. With the Fermi level less than 0.38 eV below the conduction-band bottom its energy is below zero, so it would form until it had pushed the Fermi level back."]}, "run_times": {"this_property": ["Our DFT code, r²SCAN single point, 2 runs (7 atoms): 9 s (75 k-points) and 14 s (243 k-points) on 4 vCPUs (AMD EPYC).", "Our DFT code, r²SCAN single point with band energies, 6 runs (7 atoms, 75 k-points): from 7 s (bands at 6 k-points) to 19 s (bands at 50 k-points) on 4 vCPUs (AMD EPYC), summing to 62 s.", "Our DFT code, HSE06 single point (7 atoms, 72 k-points): 33 s on 16 vCPUs (AMD EPYC).", "Our DFT code, r²SCAN single point with band energies (7 atoms, 147 k-points, bands at 4 k-points): 13 s on 4 vCPUs (Intel Xeon).", "Our DFT code, r²SCAN DFPT Γ-point phonons, permittivity and Born charges with their ground state (7 atoms, 72 k-points, 576-point k-mesh for the density and further k-points of its own for the field's response): 1.9 min on 16 vCPUs (Intel Xeon).", "pydefect, finite-size charge corrections, 36 runs: 2 to 6 s each on 4 vCPUs, summing to 1.7 min.", "Its runs, timed or not, include those on the perfect crystal, and any on an element, but not those behind its hull of competing phases."]}}